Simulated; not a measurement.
{"formula": "Cu4CdZnSn2S8", "space_group": "P-42m", "property": "surface energy and band edges", "of": {"face": "(1 1 0)", "terminations": ["Cu4S4, with CdZnSn2S4 at 1.94 Å beneath it as cut", "CdZnSn2S4, with Cu4S4 at 1.94 Å beneath it as cut"]}, "method": {"name": "r²SCAN on a slab, with HSE06 for the band edges that are marked so", "program": "dft", "known_error": "In our tests on ten faces, ionisation energies were on average 0.4 eV off in HSE06 and 0.8 in r²SCAN, and up to 1.1 and 1.7 too low (MgO), and seven faces' affinities 0.3 and 0.4 eV off on average, and up to 0.9 and 1.2; the surface energy is untested."}, "notes": ["The band edges given are the crystal's own.", "The surface stress is rough: in our test on one face of a metal, it went from 0.8 to 1.9 N/m with the mesh and the thickness.", "The cut breaks 4.7 Cu–S (2.30 Å), 2.4 Sn–S (2.44 Å), 1.2 Cd–S (2.52 Å) and 1.2 Zn–S (2.37 Å) bonds per nm², for the two new faces together.", "The slab's two sides differ, so its energy and stress are their means, and any pair of numbers is in the order of the terminations.", "The slab is bare and stoichiometric. A learned potential (PET-OMat) chose its cut and starting positions, from which r²SCAN relaxed it, with its middle held. A reconstruction may have been missed.", "The values leave out spin–orbit coupling.", "The remaining notes are on the crystal's structure and ground state.", "r²SCAN puts Cu's and Ag's filled d levels too high, so such a compound's gap is typically 0.6 to 1.1 eV too narrow, and can close."], "caution": "Some of these results are doubtful; see the notes after them.", "structure": {"cell": {"a": 5.488, "c": 10.894}, "sites": [["Cu", "4m", 0, 0.5, 0.256], ["Cd", "1a", 0, 0, 0], ["Zn", "1b", 0.5, 0.5, 0.5], ["Sn", "1c", 0, 0, 0.5], ["Sn", "1d", 0.5, 0.5, 0], ["S", "4n", 0.2569, 0.2569, 0.142], ["S", "4n", 0.2558, 0.2558, 0.6303]], "relaxed_in": "r²SCAN", "starting_structure": "a calculated one from the Materials Project", "slab": {"atoms": 80, "thickness_A": 19.4, "surface_cell": {"a": 7.76, "b": 10.89, "gamma": 90.0}}}, "values": {"mean_surface_energy_J_per_m2": 0.53, "ionisation_energy_eV": [5.69, 5.29], "electron_affinity_eV": [5.38, 4.98], "ionisation_energy_hse06_eV": [6.26, 5.66], "electron_affinity_hse06_eV": [5.12, 4.52], "work_function_eV": [5.7, 5.3], "mean_tensile_surface_stress_averaged_over_directions_N_per_m": 0.5, "outer_atoms_move_out_from_slab_middle_A": [{"S": {"least": -0.06, "greatest": 0.24}, "Cu": -0.5}, {"Cd": -0.33, "Zn": -0.46, "Sn": {"least": 0.26, "greatest": 0.42}, "S": 0.02}]}, "ground_state": {"method": "r²SCAN", "program": "dft", "energy_above_hull_meV_per_atom": 10, "magnetic_order": "none"}, "notes_on_the_results": {"notes": ["The slab has no gap, because its faces have states of their own or charge passes between them. Moments or a larger reconstruction could open a gap and lower the energy.", "HSE06 was run on a mesh that is coarse for a slab with no gap, so its band edges are less sure.", "Another cut of this face gives 0.48 J/m², as the mean of its two sides."]}, "run_times": {"this_property": ["The learned potential PET-OMat, first guess at the structure, which DFT may not use (16 atoms): 9 s on 4 vCPUs (AMD EPYC).", "The learned potential PET-OMat, screening and relaxations of candidate slabs, 3 runs (at most 128 atoms): from 81 s (1 face) to 8.0 min (13 faces) on 16 vCPUs (AMD EPYC), summing to 11 min.", "r²SCAN single point, 9 runs: from 16 s (16 atoms, 9 k-points, cell with vacuum) to 4.2 min (80 atoms, 12 k-points, cell with vacuum) on 4 vCPUs, summing to 15 min.", "r²SCAN single point, 22 runs: from 19 s (48 atoms, 6 k-points, cell with vacuum) to 12 min (160 atoms, 20 k-points, cell with vacuum) on 16 vCPUs, summing to 66 min.", "r²SCAN relaxation in a fixed cell, 3 runs (cell with vacuum): from 36 s (16 atoms, 25 k-points, 4 steps) to 3.5 min (32 atoms, 25 k-points, 5 steps) on 4 vCPUs (Intel Xeon 6975P-C), summing to 6.4 min.", "r²SCAN relaxation in a fixed cell (48 atoms, 20 k-points, cell with vacuum, 5 steps): 7 s on one H100 GPU.", "r²SCAN relaxation in a fixed cell, 10 runs (cell with vacuum): from 52 s (48 atoms, 9 k-points, 5 steps) to 17 min (160 atoms, 12 k-points, 9 steps) on 16 vCPUs (AMD EPYC), summing to 42 min.", "r²SCAN single point with band energies (32 atoms, 36 k-points, bands at 38 k-points, cell with vacuum): 42 s on 16 vCPUs (AMD EPYC 9R45).", "r²SCAN single point with band energies, 2 runs (16 atoms, bands at 1 k-point): 17 s (75 k-points) and 31 s (64 k-points) on 4 vCPUs.", "HSE06 single point with band energies (16 atoms, 75 k-points, bands at 4 k-points): 55 s on 16 vCPUs (AMD EPYC).", "HSE06 single point, 5 runs (cell with vacuum): from 25 s (16 atoms, 9 k-points) to 12 min (96 atoms, 4 k-points) on 16 vCPUs (AMD EPYC), summing to 28 min.", "Together these used 41 vCPU-hours and 7 s of an H100.", "These runs were for 5 cuts of its faces together."]}}